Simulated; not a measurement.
{"formula": "Co2CuGe2", "space_group": "Pmma", "property": "magnetocrystalline anisotropy and orbital moments", "method": {"name": "r²SCAN with spin–orbit coupling, in the projected form, by second variation, summed by tetrahedra", "program": "dft", "known_error": "On 20 ferromagnetic metals in our tests, given their measured structures and orders, it had the measured easy direction for 16 and the anisotropy constant within a factor of two for 10, but another order can reverse its sign. r²SCAN has no unique form for spins that can tilt. On 60 random magnets with small cells, in the DFT code but with smearing, older PAW data and coarser k-meshes, the spin–orbit part in its multicollinear form, which we trust less, differed from the projected form's by a median of 21%, and had the other sign for 6. In the projected form, second variation came within 10% of self-consistent runs for 56 of the 58 of those that had both."}, "notes": ["The anisotropy is for 0 K, and includes the dipolar energy. We haven't tested the orbital moments against measurements.", "An element's sites are numbered as they come in the structure.", "The remaining notes are on the crystal's structure and ground state.", "r²SCAN puts the magnetic metals Cr, Fe and Co too low in energy beside many of their compounds, so one that has been made can seem unstable, most of all where that element is among its competing phases.", "r²SCAN can give a metal moments that are too large, or that the real one lacks, and can choose the wrong order."], "structure": {"cell": {"a": 4.96, "b": 3.831, "c": 6.626}, "sites": [["Co", "2a", 0, 0, 0], ["Co", "2e", 0.25, 0, 0.3413], ["Cu", "2d", 0, 0.5, 0.5], ["Ge", "2e", 0.25, 0, 0.6968], ["Ge", "2f", 0.25, 0.5, 0.1217]], "relaxed_in": "r²SCAN", "starting_structure": "a calculated one from the Materials Project"}, "values": {"anisotropy_constant_MJ_per_m3": 0.21, "anisotropy_energy_meV_per_magnetic_atom": 0.083, "easy_axis": "b", "hard_axis": "a", "direction_is_clear_of_the_k_point_error": true, "spin_magnetisation_T": 0.16, "orbital_moments_μB": {"spins along b": {"Co1": -0.004, "Co2": 0.028}, "spins along c": {"Co1": 0.002, "Co2": 0.033}}}, "ground_state": {"method": "r²SCAN", "program": "dft", "energy_above_hull_meV_per_atom": 25, "magnetic_order": "ferromagnetic"}, "notes_on_the_results": {"notes": ["Spin–orbit coupling is added to the collinear state by second variation. In r²SCAN the spin moments within atomic spheres are Co1 0.21, Co2 0.77 μB.", "The easiest direction is b. Spins along c cost 0.083 meV per magnetic atom more, and along a, the hardest, 0.089. The barrier between the first two is K = 0.212 MJ/m³, to within about 0.026 from the k-points and how they are summed.", "In meV per magnetic atom, the energy along c less that along b is made of +0.081 from spin–orbit coupling in second variation with smearing, +0.004 from removing the smearing and −0.002 from the dipolar fields between the atoms (without a sample's shape). Half the change in each element's spin–orbit energy is Co +0.042, Cu +0.009, Ge +0.028. That splits what two elements cause together equally between them, and would add up to the first part if second order were exact.", "Orbital moments are means over a site's atoms, projected on orthogonalised (Löwdin) atomic orbitals, in second variation, and positive where parallel to the atom's spin.", "The anisotropy field 2|K|/M would be 3.26 T and the hardness 3.16, but no field, magnetic hardness or energy product is given as a value where μ₀M is under 0.2 T.", "The dipolar part is summed over the spin density of the run without spin–orbit coupling. It leaves out each atom's field on itself, taking an atom to be all the points that lie nearest to it.", "In its projected form, r²SCAN sees the spin density only along the direction that is being tested, so a tilt of the spins away from that direction has no exchange field.", "The finest k-mesh has 3,200 points. The directions' energies are summed on it by tetrahedra, which have no smearing but converge more slowly with the k-mesh. The density, the spin and orbital moments and the elements' shares have a Gaussian smearing of 0.1 eV. The PAW data and the cutoff, of 561 eV, are the defaults of the DFT code."]}, "run_times": {"this_property": ["r²SCAN single point (10 atoms, 400 k-points, spin-polarised): 55 s on 8 vCPUs (Intel Xeon).", "NumPy and SciPy, dipolar sum over the spin density: 10 s on 8 vCPUs (Intel Xeon).", "r²SCAN single point with force-theorem magnetic anisotropy, continued from the converged state (10 atoms, 400 k-points, 3,200-point k-mesh for the non-self-consistent bands, spin-polarised): 7.9 min on 8 vCPUs (Intel Xeon).", "Together these used 72 vCPU-minutes."]}}